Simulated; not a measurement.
{"formula": "TaFe4Pd", "space_group": "F-43m", "property": "optical response and colour of a metal", "method": {"name": "r²SCAN", "program": "dft", "known_error": "In our tests on 21 metals, its reflectance near 633 nm missed the measured one by 4 percentage points in the median, but by 19 to 28 in copper, TiN and AuAl₂, and in an earlier test by 38 in VN."}, "notes": ["The spectrum is that of independent particles, without local fields or spin–orbit coupling. The free electrons' damping isn't calculated, but taken as 0.1 eV. The transitions between bands are smeared by 0.1 eV, and their lifetimes, which would smooth peaks and dips, are left out.", "A reflectance is a flat surface's at normal incidence, and the colour is that of its mirror reflection in daylight. They and ε are means over polarisations. The film is free-standing and has that mean ε, and the sunlight is AM1.5G. The sphere is far smaller than the wavelength, and a value for a range is a mean over photon energy.", "These are the figures of the magnetic order that is given, and can change much with that order. The plasma energy and colour can be far off if the moments are false.", "The lowest plasmon is taken as the first energy at which ε₁ rises through zero with an ε₂ under 2, or under 5 if that zero is sharp. The strongest peak of energy loss can lie far higher. Over 8 eV ε₁ often grazes zero, so the plasmon can be many eV wide, and another zero could have counted. Its energy hasn't been tested against measurement.", "The remaining notes are on the crystal's structure and ground state.", "r²SCAN puts the magnetic metals Cr, Fe and Co too low in energy beside many of their compounds, so one that has been made can seem unstable, most of all where that element is among its competing phases.", "The magnetic orders were compared without spin–orbit coupling, which is strong on Ta, and can change which is lowest.", "r²SCAN can give a metal moments that are too large, or that the real one lacks, and can choose the wrong order."], "structure": {"cell": {"a": 6.8}, "sites": [["Ta", "4a", 0, 0, 0], ["Fe", "16e", 0.626, 0.626, 0.626], ["Pd", "4c", 0.25, 0.25, 0.25]], "relaxed_in": "r²SCAN", "starting_structure": "a calculated one from the Alexandria database"}, "values": {"unscreened_plasma_energy_of_free_electrons_eV": 3.03, "lowest_plasmon_eV": 10.13, "interband_onset_eV": null, "reflectance_percent": {"450 nm": 54, "550 nm": 62, "633 nm": 59, "650 nm": 59}, "permittivity_at_633_nm": {"ε1": -1.2, "ε2": 26}, "interband_ε2": {"0.5 eV": 81, "0.75 eV": 87, "1 eV": 53, "1.25 eV": 45, "1.5 eV": 38, "2 eV": 27, "3 eV": 14, "5 eV": 10}, "plasmonic_quality_−ε1/ε2_at_633_nm": 0.04, "colour_CIELAB": {"L*": 82, "a*": -3, "b*": 6, "C*": 7}, "sunlight_absorbed_by_an_opaque_piece_percent": 37, "daylight_through_a_10_nm_film_percent": 17, "absorption_of_a_small_sphere_in_water_um2_per_um3": {"400 to 700 nm": 14, "700 to 1350 nm": 3.7}, "mean_interband_ε2_from_800_to_2500_nm": 61}, "ground_state": {"method": "r²SCAN", "program": "dft", "energy_above_hull_meV_per_atom": 57, "magnetic_order": "ferrimagnetic"}, "notes_on_the_results": {"notes": ["The mean ε₁ first rises through zero at 0.29 eV, but with an ε₂ of 88 that is too damped to count as a plasmon. The lowest zero that is sharp, or has little loss, is the plasmon at 10.13 eV.", "Up to 8 eV, the mean ε₂ of the transitions between bands has a local peak of 95 at 0.6 eV. It is already over 1 at 0.3 eV, the lowest energy that is looked at, so no onset is given. A clear window, in which it stays under 1 just above the plasmon, is looked for only where the plasmon lies under 5 eV.", "The absorption of a small sphere of it in water has no strong, clear peak between 0.5 and 5 eV, but rises to 50 μm² per μm³ by 5 eV. The sphere's plasmon needs ε₁ near −3.5 and a small ε₂."]}, "run_times": {"this_property": ["r²SCAN single point with independent-particle optics (6 atoms, 10×10×10 k-mesh, 109 bands, k·p interpolation between the k-points, spin-polarised): 1.9 min on 4 vCPUs (AMD EPYC)."]}}